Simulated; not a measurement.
{"material": "amorphous Sc₀.₉Hf₀.₁O₁.₅₅ on Si", "family": "amorphous insulators on silicon, germanium and other cubic channels", "design": {"channel": "Si", "host": "Sc", "guest": "Hf", "share": 0.1, "nitrogen": 0}, "what": "band alignment of amorphous Sc₀.₉Hf₀.₁O₁.₅₅ and Si(001), as the mean of 9 stacks", "method": "A stack is periodic, with two abrupt interfaces on Si(001), and has no native oxide, interlayer or hydrogen. No fixed charge is added. The insulator has just enough extra anions to take the electrons of the faces' cut bonds. The insulator was melted and quenched between the faces by the learned potential PET-MAD, with every mass set to 25 u, under restraints that keep the channel whole, its back bonds free of anions, the anions apart and the film unpolarised. Then r²SCAN relaxed it for up to about eight steps at one k-point, with the channel's inner planes held, and lined up the two sides by the potentials at their atoms. The insulator's edges are medians over 6 cells of the glass alone, which PET-MAD quenched and r²SCAN relaxed. They are from PBE0 with 1/ε∞ of exact exchange, in one snapshot of PET-MAD's zero-point and 300 K vibrations. The channel's edges are HSE06's at r²SCAN's lattice, with the valence edge raised as spin–orbit coupling raises r²SCAN's. The code is our DFT code, but for the channel's lattice and spin–orbit shift and the glass's ε∞, which are VASP's. VASP is version 6.6.1, in our patched build r9 for the channel, and our patched build r10 for the permittivity. Stacks and cells of the glass are tested by their structures, with limits of our own, and those that fail are left out of the means. A stack fails if no chain of bonds leads through its insulator, if it holds a molecule of N₂, or if it partly crystallised. A cell of the glass fails for either of the last two reasons, and also counts as partly crystallised if neighbouring cations' bond-order vectors q₆ overlap by over 0.5 on average. One with a bond between two anions is also run in r²SCAN on 2×2×2 k-points, and fails unless it has a gap of at least 0.5 eV there. Any that fail several tests are counted under only one. The method's own check against measurements was made without these tests. PET-MAD gives forces in two ways, as the gradient of its energy and by a quicker direct prediction, which needn't agree with it. The glass alone was quenched with the gradient. The stacks, and the glasses in the method's own check against measurements, were quenched with the direct forces. On average, the middles of the stacks' films are 92% as dense as the glass. In 1 of the 9 stacks that count, the potential bends inside the channel as if that had lost electrons to the film. The optical permittivity is from r²SCAN in VASP.", "check_against_measurements": {"summary": "This method failed its check, against internal photoemission from one group on 12 channels and photoemission from seven groups on silicon. Between channels, a change in the insulator's conduction edge over the channel's valence edge was 0.68 eV off (root mean square), where 0.5 was allowed and predicting no change gives 0.70. A change of insulator was 0.69 eV off for electrons, against 0.64, and 0.87 for holes, against 0.92. Without silica, both were about twice as far off as predicting no change. Against internal photoemission, the conduction edges of insulators other than silica lay 0.5 eV too low on silicon, on average, and 0.5 eV too high on germanium. Barriers for holes were 0.7 eV too high on average, and Al₂O₃'s and HfO₂'s on silicon 0.9 to 2.3 eV too high. Nine of the alloy channels weren't compared, SiGe among them. The channel's gap, which the barrier for electrons subtracts, is unchecked, as are the density, the permittivity and the bonds.", "properties": {}}, "caveats": ["The potential feels no long-range field, and it sets where the ions near the interface end up, and so the interface's dipole. Melting eight pairs again in r²SCAN moved their mean barriers by up to 0.7 eV, and the standard errors leave that out.", "A stack has a gap if r²SCAN gives it over 0.3 eV at its one k-point. The others are averaged in, and the mean is unsound if they are the majority.", "By our own rule, a cell is partly crystallised if its cations' strongest Bragg peak is over half a perfect crystal's. Glassy ones have 0.15 to 0.4 of it, and some lie between.", "The hybrid's gaps of these glasses can miss those of real films by about 2 eV either way. Silica's is 9.9 eV against a measured 8.9 (Afanas'ev and Stesmans, 2000)."], "against_photoemission": "This very pair wasn't compared. In the check's Sc₂O₃ on Si, the insulator's conduction edge over the channel's valence edge is 0.33 eV below one group's measured value, and the barrier for holes is 0.51 eV above what follows from that group's gap of the insulator. This design may miss by another amount.", "percent_of_stacks_with_a_gap": 100.0, "channel_gap_ev": 1.117, "values": {"electron_barrier_ev": 1.446, "hole_barrier_ev": 3.296, "insulator_gap_ev": 5.86, "density_g_cm3": 4.372, "optical_permittivity": 4.214}, "standard_errors_of_sampling": {"electron_barrier_ev": 0.127, "hole_barrier_ev": 0.094, "insulator_gap_ev": 0.117, "density_g_cm3": 0.038, "optical_permittivity": 0.033}, "standard_deviation_between_stacks_ev": 0.229, "with_the_glass_edges_from": {"r2scan": {"electron_barrier_ev": 0.783, "hole_barrier_ev": 2.411}, "hse06": {"electron_barrier_ev": 1.33, "hole_barrier_ev": 3.086}, "dielectric_dependent_pbe0_at_rest": {"electron_barrier_ev": 1.648, "hole_barrier_ev": 3.4}}, "tests_of_the_structures": {"stacks": {"calculated": 10, "passed": 9, "partly_crystallised": 1}, "cells_of_the_glass": {"calculated": 6, "passed": 6}}, "definitions": "The barrier for holes is the channel's valence edge less the insulator's, and that for electrons is the insulator's conduction edge less the channel's. By our own rule, the glass's valence edge passes over one filled level for every 20 anions, which in oxides usually puts it 0.2 to 0.7 eV under the highest, and with nitrogen can put it further. Its conduction edge passes over up to as many empty levels that are spread over fewer than ten atoms.", "run_times": ["r²SCAN and HSE06 on the channel's crystal in our DFT code (8 atoms): 26 s on 16 vCPUs (Intel Xeon).", "melt and quench of the insulator on the channel with PET-MAD, 10 runs (224 atoms): 501 to 1,150 s each on 16 vCPUs (AMD EPYC, Intel Xeon).", "r²SCAN relaxation of the stack in our DFT code, 10 runs (224 atoms): 119 to 291 s each on 16 vCPUs (AMD EPYC, Intel Xeon).", "melt, quench and vibrations of the glass with PET-MAD, on its energy's gradient, 6 runs (102 atoms): 3,216 to 3,422 s each on 4 vCPUs (AMD EPYC).", "r²SCAN relaxation of the glass in our DFT code, 6 runs (102 atoms): 99 to 364 s each on 16 vCPUs (AMD EPYC, Intel Xeon).", "levels of the glass in our DFT code, once with HSE06 and twice with dielectric-dependent PBE0, 6 runs (102 atoms): 212 to 529 s each on 16 vCPUs (AMD EPYC, Intel Xeon)."]}